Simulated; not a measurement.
{"formula": "Cs2TlAlH6", "space_group": "Fm-3m", "property": "band gap", "method": {"name": "HSE06, without phonons or spin–orbit coupling, but for the values that name the coupling", "program": "dft", "known_error": "In our tests on 150 semiconductors to which it gave 1 to 4 eV, HSE06 missed the measured gap by 0.3 eV on average, and was up to about 1 eV too narrow in ionic ones."}, "notes": ["The change that spin–orbit coupling makes to the gap is from HSE06 made self-consistent with it.", "In our tests on 16 gaps under 4 eV, HSE06 with the coupling was 0.2 eV narrower than measured on average, and it can be 1 eV narrower in an ionic crystal."], "structure": {"cell": {"a": 8.831}, "sites": [["Cs", "8c", 0.25, 0.25, 0.25], ["Tl", "4a", 0, 0, 0], ["Al", "4b", 0.5, 0.5, 0.5], ["H", "24e", 0.2983, 0, 0]], "relaxed_in": "r²SCAN", "starting_structure": "a calculated one from the Materials Project"}, "values": {"band_gap_eV": 1.75, "gap_type": "indirect", "valence_top_at": "X", "conduction_bottom_at": "L", "least_direct_gap_eV": 2.65, "least_direct_gap_at": "X", "band_gap_with_spin_orbit_eV": 1.62, "least_direct_gap_with_spin_orbit_eV": 2.08}, "ground_state": {"method": "r²SCAN", "program": "dft", "energy_above_hull_meV_per_atom": 63, "band_gap_eV": 1.47, "band_gap_with_spin_orbit_eV": 1.34, "magnetic_order": "none"}, "run_times": {"this_property": ["HSE06 single point with band energies, 2 runs (10 atoms): 13 s (5×5×5 k-mesh, bands at 3 k-points) and 13 s (3×3×3 k-mesh, bands at 2 k-points) on 16 vCPUs (AMD EPYC).", "HSE06+SOC single point with band energies (10 atoms, 3×3×3 k-mesh, bands at 2 k-points): 19 s on 16 vCPUs (AMD EPYC).", "Together these used 12 vCPU-minutes."]}}